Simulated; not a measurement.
{"series": "Te in place of Ge at the dislocations of Ge", "what_changes": "the dislocation", "about": "These values are gathered from the members' own records, and the series may have further members that aren't given here. A pair of members is compared in the methods that have both. The methods disagree on it if two put it in opposite orders, each by more than any stated margin, and it's otherwise too close to tell if one is within that margin. Signs are counted likewise. A percentage is null where the mean size is within the margin. Agreement between methods doesn't show that they're right.", "quantities": [{"quantity": "the binding energy at the best place found, with the Fermi level at mid-gap unless a note says otherwise, in eV (positive for attraction)", "methods_and_checks": ["Plane-wave PAW DFT, on periodic arrays of dislocations 1 to 4 nm apart. r²SCAN relaxed the structures, and the other methods are single points. This kind of calculation missed its small check against measurements. In Si, r²SCAN binds neutral O 44% and neutral B 90% more strongly than measured, and neutral Au 53% more weakly, though measurements average over sites. A weaker check of sites, mostly against images of nitride alloys, passed with 9 of 10: in eight cases in GaN, AlN and diamond (four from one experiment) r²SCAN puts the solute on the observed side of the core, as its size alone would, and in GaN it picks the dislocation that gathers more Al, but not the one that gathers more Mg. Binding energies in other hosts, and the charge levels, are unchecked."], "members": [{"member": "30° Shockley partial", "note": "Its charge is 0 at the core and +2 in the perfect crystal. Its record lists doubts.", "r²SCAN": 0.74, "HSE06": 0.76}, {"member": "90° Shockley partial (double period)", "note": "Its charge is +1 at the core and +2 in the perfect crystal. Its record lists doubts.", "r²SCAN": 0.79, "HSE06": 0.74, "dielectric-dependent r²SCAN hybrid": 0.8}, {"member": "90° Shockley partial (single period)", "note": "Its charge is 0 at the core and +2 in the perfect crystal. Its record lists doubts.", "r²SCAN": 1.44, "HSE06": 1.44, "dielectric-dependent r²SCAN hybrid": 1.44}, {"member": "Lomer edge dislocation", "note": "Its charge is +1 at the core and +2 in the perfect crystal. Its Fermi level is 12% of the way up the gap. In r²SCAN the clean cell would itself take up charge at that Fermi level, so the neutral line isn't the true reference there. Its record lists other doubts."}, {"member": "perfect screw dislocation (glide set)", "note": "Its charge is 0 at the core and +2 in the perfect crystal. Its Fermi level is 48% of the way up the gap. In r²SCAN the clean cell would itself take up charge at that Fermi level, so the neutral line isn't the true reference there. Its record lists other doubts.", "r²SCAN": 1.09, "HSE06": 1.04, "dielectric-dependent r²SCAN hybrid": 1.08}]}]}